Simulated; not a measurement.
{"material": "amorphous Si₄₀Al₃₆La₂₄ oxide", "family": "silicate glasses and oxynitrides", "design": {"base": "Si", "second": "La", "second_percent": 24, "third": "Al", "third_percent": 36, "fourth": null, "fourth_percent": 0, "nitrogen": 0}, "nominal_atomic_percent": {"Al": 13.33, "La": 8.89, "O": 62.96, "Si": 14.81}, "method": "One cell of this glass, which learned potentials quenched from the melt and DFT then relaxed. One cell's values scatter about the glass's. Springs kept the hot anions from pairing. So fast a quench leaves more disorder than a real glass has, and the composition may really crystallise or unmix. VASP then calculated the cells in r²SCAN+rVV10 at one k-point, without spin. A cell counts as relaxed if no force is over 0.15 eV/Å. A learned potential proposes how the ions follow a strain or a field, and directions in which it slides are pinned. That can leave one cell's modulus a fifth too high. The moduli are Voigt's averages, an upper bound. Neighbours are counted within 1.32 times the cation's usual distance to its three nearest anions, and their means are over the cations. The mean bond length averages each kind of bond's median. The formation energy is from the elements' crystals and molecules, whose runs had their own cutoff and k-meshes, with no correction. The electrons' responses are plain r²SCAN's. The spectrum is of independent electrons on a finer mesh, with the empty bands raised by HSE06's shift. Tauc's line is fitted where α is 30,000 to 200,000 per cm, and no gap is given where it ends well below the cells' lowest transitions. The index is at 633 nm, from ε∞ in a finite field, with that spectrum's dispersion.", "check_against_measurements": {"summary": "Against measurements on dense films and bulk glasses of oxides and oxynitrides, this method's mean error, and its root-mean-square error in a change, were: density 1% low and 5% (45 cases); Young's modulus 18% low and 21% (29 cases); index 1% high and 3% (34 cases); dielectric constant κ 3% low and 37% (76 cases); Tauc gap 13% low and 23% (31 cases, and 1 with no value). Over amorphous materials of all sorts, they were 1% high and 2% for 50 bond lengths, and 1% high and 13% for 53 coordination numbers. No formation energy or thermal conductivity was compared.", "properties": {"density": {"bar": "met", "least_change_taken_as_resolved": "12%"}, "Young's modulus": {"bar": "missed, with an error in a change of 21% (23% among films), against a bar of 11% and 64% for predicting no change", "least_change_taken_as_resolved": "26%"}, "refractive index": {"bar": "missed, with an error in a change of 4.1% among films, against a bar of 3.5% and 19% for predicting no change", "least_change_taken_as_resolved": "7%"}, "dielectric constant κ": {"bar": "missed, with an error in a change of 37% (45% among films), against a bar of 15% and 90% for predicting no change", "least_change_taken_as_resolved": "45%"}, "Tauc gap": {"bar": "missed, with an error in a change of 23%, against a bar of 9% and 39% for predicting no change", "least_change_taken_as_resolved": "26%"}, "mean bond length": {"bar": "missed, with an error in a change of 2.7% among films, against a bar of 2% and 22% for predicting no change", "least_change_taken_as_resolved": "4%"}, "mean coordination number": {"bar": "missed, with an error in a change of 13% (15% among films), against a bar of 10% and 69% for predicting no change", "least_change_taken_as_resolved": "17%"}}}, "atoms_in_the_cell": {"Al": 13, "La": 9, "O": 63, "Si": 15}, "density_g_per_cm3": 3.686, "youngs_modulus_gpa": 83.899, "mean_coordination": 4.838, "mean_bond_length_angstrom": 2.011, "formation_energy_ev_per_atom": -3.271, "bulk_modulus_gpa": 60.966, "shear_modulus_gpa": 33.015, "failures": [], "structure_from_the_learned_potential": {"cubic_cell_side_angstrom": 11.087, "positions_angstrom": {"Al": [[9.689, 7.675, 0.835], [9.32, 8.726, 8.458], [3.116, 7.087, 6.318], [4.803, 9.986, 5.785], [7.788, 9.77, 5.959], [1.999, 9.494, 6.597], [3.635, 4.512, 7.211], [4.755, 1.299, 3.669], [8.924, 8.705, 3.418], [2.805, 8.489, 1.416], [10.775, 8.214, 6.147], [10.827, 0.351, 9.859], [4.325, 5.472, 1.873]], "La": [[2.233, 1.046, 1.476], [6.899, 6.654, 7.024], [2.784, 1.559, 8.251], [10.205, 0.837, 6.822], [8.463, 4.868, 2.146], [9.639, 4.157, 8.911], [7.736, 10.336, 0.009], [3.622, 6.466, 10.004], [8.227, 1.305, 3.468]], "O": [[10.517, 8.052, 4.246], [5.938, 5.903, 2.435], [8.905, 8.573, 6.646], [4.746, 0.489, 6.631], [6.27, 9.66, 1.71], [0.735, 2.446, 0.743], [1.456, 7.719, 6.267], [1.96, 3.859, 7.295], [10.621, 3.727, 6.485], [9.287, 4.786, 4.251], [7.752, 7.418, 3.581], [1.473, 6.386, 3.686], [3.365, 2.012, 10.478], [4.822, 1.602, 1.946], [6.486, 2.277, 7.463], [0.565, 5.556, 9.477], [9.654, 2.552, 2.325], [10.417, 7.866, 10.357], [3.379, 4.607, 3.021], [9.26, 9.103, 1.739], [5.848, 2.822, 10.862], [1.271, 1.78, 5.885], [3.601, 9.828, 2.203], [4.067, 4.543, 0.376], [3.138, 5.535, 5.487], [7.888, 0.146, 6.89], [6.817, 3.259, 2.317], [9.84, 0.959, 0.085], [0.223, 9.856, 6.531], [5.155, 10.644, 4.048], [4.099, 3.982, 8.967], [8.836, 1.946, 8.466], [7.293, 1.07, 1.234], [1.144, 10.548, 10.524], [3.145, 8.978, 10.79], [1.333, 3.957, 4.567], [8.483, 10.11, 4.382], [5.946, 1.964, 4.766], [5.111, 8.135, 3.577], [0.497, 1.427, 8.668], [3.689, 8.732, 6.332], [5.805, 6.907, 10.106], [2.513, 10.693, 5.412], [4.238, 3.036, 6.475], [8.849, 2.398, 5.377], [1.612, 7.985, 9.179], [3.073, 1.601, 3.865], [7.915, 5.691, 9.15], [6.791, 0.323, 9.329], [2.473, 10.18, 8.283], [9.794, 10.306, 8.98], [10.488, 7.433, 7.91], [1.193, 8.441, 2.099], [10.427, 6.623, 2.038], [3.505, 6.914, 1.299], [8.174, 6.829, 0.458], [7.847, 8.27, 9.3], [3.995, 6.235, 7.624], [8.338, 4.783, 6.737], [5.974, 6.189, 5.109], [6.258, 9.051, 6.142], [9.49, 3.691, 0.082], [0.767, 0.579, 3.465]], "Si": [[4.348, 3.307, 10.438], [6.205, 6.913, 3.693], [0.409, 7.38, 3.021], [5.42, 1.955, 6.307], [2.367, 5.114, 4.113], [7.45, 1.152, 8.156], [7.404, 6.876, 10.114], [0.255, 7.078, 9.271], [5.107, 9.55, 2.762], [1.058, 3.422, 6.041], [2.07, 9.494, 9.709], [1.847, 0.818, 4.59], [10.209, 2.414, 0.812], [9.152, 3.979, 5.602], [6.189, 2.229, 1.257]]}}, "structure_relaxed_by_dft": {"cubic_cell_side_angstrom": 11.093, "positions_angstrom": {"Al": [[9.692, 7.679, 0.838], [9.32, 8.724, 8.471], [3.119, 7.093, 6.324], [4.797, 10.004, 5.799], [7.788, 9.775, 5.968], [2.008, 9.498, 6.599], [3.63, 4.516, 7.207], [4.757, 1.323, 3.671], [8.933, 8.731, 3.423], [2.822, 8.491, 1.41], [10.784, 8.224, 6.146], [10.835, 0.339, 9.869], [4.339, 5.473, 1.866]], "La": [[2.244, 1.024, 1.484], [6.885, 6.634, 7.014], [2.765, 1.563, 8.247], [10.202, 0.818, 6.82], [8.486, 4.863, 2.15], [9.619, 4.147, 8.92], [7.734, 10.344, 0.007], [3.62, 6.463, 10.009], [8.169, 1.298, 3.477]], "O": [[10.525, 8.069, 4.24], [5.953, 5.917, 2.424], [8.923, 8.599, 6.653], [4.764, 0.497, 6.648], [6.304, 9.705, 1.759], [0.734, 2.42, 0.765], [1.456, 7.726, 6.283], [1.962, 3.854, 7.279], [10.62, 3.725, 6.49], [9.295, 4.794, 4.258], [7.757, 7.449, 3.59], [1.478, 6.406, 3.695], [3.361, 2.009, 10.471], [4.841, 1.6, 1.945], [6.487, 2.285, 7.485], [0.538, 5.54, 9.462], [9.643, 2.525, 2.345], [10.403, 7.859, 10.355], [3.393, 4.624, 3.027], [9.272, 9.111, 1.739], [5.848, 2.828, 10.846], [1.25, 1.779, 5.867], [3.612, 9.837, 2.194], [4.065, 4.541, 0.374], [3.135, 5.539, 5.498], [7.878, 0.146, 6.9], [6.807, 3.282, 2.302], [9.84, 0.951, 0.081], [0.237, 9.874, 6.506], [5.137, 10.667, 4.064], [4.087, 3.985, 8.962], [8.845, 1.929, 8.48], [7.314, 1.093, 1.209], [1.144, 10.539, 10.535], [3.172, 8.982, 10.792], [1.323, 3.974, 4.559], [8.496, 10.134, 4.397], [5.957, 1.97, 4.773], [5.106, 8.142, 3.571], [0.494, 1.402, 8.661], [3.692, 8.735, 6.324], [5.799, 6.901, 10.13], [2.554, 10.722, 5.45], [4.249, 3.052, 6.471], [8.853, 2.386, 5.37], [1.606, 7.973, 9.218], [3.086, 1.633, 3.89], [7.918, 5.702, 9.158], [6.791, 0.322, 9.348], [2.469, 10.168, 8.287], [9.804, 10.304, 8.988], [10.494, 7.444, 7.907], [1.21, 8.445, 2.088], [10.44, 6.63, 2.035], [3.514, 6.913, 1.297], [8.172, 6.837, 0.466], [7.846, 8.28, 9.318], [4.001, 6.236, 7.627], [8.329, 4.766, 6.741], [5.971, 6.194, 5.096], [6.255, 9.059, 6.135], [9.496, 3.683, 0.098], [0.836, 0.522, 3.444]], "Si": [[4.341, 3.311, 10.432], [6.213, 6.928, 3.68], [0.415, 7.394, 3.02], [5.427, 1.966, 6.319], [2.369, 5.127, 4.113], [7.45, 1.149, 8.168], [7.399, 6.884, 10.125], [0.241, 7.07, 9.274], [5.112, 9.571, 2.78], [1.049, 3.423, 6.029], [2.079, 9.49, 9.719], [1.874, 0.815, 4.6], [10.21, 2.395, 0.828], [9.157, 3.971, 5.604], [6.196, 2.242, 1.237]]}}, "run_times": ["melt and quench on the learned potential PET-MAD-S 1.6 (with VASP's single points, to correct its pressure), 6 runs (97 to 100 atoms): 2,957 to 5,355 s each on 4 vCPUs (AMD EPYC, Intel Xeon).", "r²SCAN+rVV10 relaxation in VASP, 6 runs (97 to 100 atoms): 351 to 977 s each on 16 vCPUs (AMD EPYC, Intel Xeon).", "r²SCAN response to a field in VASP, 4 runs (97 to 100 atoms): 1,304 to 2,013 s each on 16 vCPUs (AMD EPYC, Intel Xeon).", "r²SCAN+rVV10 force constants in VASP, 4 runs (97 to 100 atoms): 506 to 671 s each on 16 vCPUs (AMD EPYC, Intel Xeon).", "r²SCAN+rVV10 elastic constants in VASP, 6 runs (97 to 100 atoms): 828 to 1,638 s each on 16 vCPUs (AMD EPYC, Intel Xeon).", "HSE06 levels in VASP, 4 runs (97 to 100 atoms): 129 to 437 s each on 16 vCPUs (AMD EPYC, Intel Xeon).", "r²SCAN optical spectrum in VASP, 4 runs (97 to 100 atoms): 562 to 812 s each on 16 vCPUs (AMD EPYC, Intel Xeon)."]}